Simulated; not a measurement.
{"formula": "Ca3Si2As4", "space_group": "C2/c", "property": "refractive index and optical absorption", "method": {"name": "r²SCAN by independent particles, moved to HSE06's gap, without excitons, local fields, phonons or spin–orbit coupling", "program": "dft", "known_error": "In our tests on 54 crystals with direct gaps over 1.2 eV, it missed the refractive index measured below the gap by 3% on average, while Abbe numbers were about a quarter too high, and absorption near the edge was often only half the measured."}, "notes": ["The onsets share the error of HSE06's gap. In our tests on 150 semiconductors to which it gave 1 to 4 eV, HSE06 missed the measured gap by 0.3 eV on average, and was up to about 1 eV too narrow in ionic ones.", "The remaining notes are on the crystal's structure and ground state.", "The gap in r²SCAN is typically 20 to 30% too narrow, by our tests."], "caution": "Some of these results are doubtful; see the notes after them.", "values": {"refractive_index_at_long_wavelengths": 3.01, "electronic_permittivity": 9.07, "refractive_index_at_589_nm": 3.69, "refractive_index_at_589_nm_by_polarisation": {"at 17° from a": 3.54, "at 15° from c": 3.67, "along b": 3.84}, "birefringence_at_long_wavelengths": 0.246, "birefringence_at_589_nm": 0.298, "abbe_number": null, "onset_of_direct_absorption_at_1_per_μm_eV": 1.91, "onset_above_band_gap_eV": 0.48, "onset_of_direct_absorption_at_10_per_μm_eV": 2.35, "direct_absorption_at_589_nm_per_μm": 4.3, "efficiency_of_an_ideal_solar_cell_0.5_μm_thick_by_direct_absorption_percent": 17.5}, "structure": {"cell": {"a": 8.896, "b": 16.271, "c": 7.102, "beta": 122.57}, "sites": [["Ca", "4e", 0, 0.0595, 0.25], ["Ca", "4e", 0, 0.5639, 0.25], ["Ca", "4e", 0, 0.8166, 0.25], ["Si", "8f", 0.1549, 0.3223, 0.3453], ["As", "8f", 0.2471, 0.1953, 0.2697], ["As", "8f", 0.2495, 0.4379, 0.2496]], "relaxed_in": "r²SCAN", "starting_structure": "a calculated one from the Open Quantum Materials Database"}, "ground_state": {"method": "r²SCAN", "program": "dft", "energy_above_hull_meV_per_atom": 9, "magnetic_order": "none"}, "notes_on_the_results": {"notes": ["Every transition is moved up by 0.31 eV, which makes the least direct gap 1.43 eV, as in HSE06. That is also its band gap.", "The transition across r²SCAN's least direct gap, at Γ, is forbidden or nearly so: its Kane energy 2|p|²/m is under 0.01 eV. The first transition at that point whose mean Kane energy is 1 eV or more lies 1.64 eV higher.", "Direct absorption that is under 1 per μm, but can still matter in a thick piece, begins at the least direct gap of 1.43 eV.", "Some polarisation reaches 1 per μm at 1.88 eV, and at 2.04 eV all of them do, a spread of 0.15 eV. The first polarisation lies along b and the last at 19° from a, 90° apart.", "Up to 8 eV, the mean ε₂, smoothed by 0.1 eV, has a peak of 15 at 4.6 eV.", "Light of 589 nm lies above the direct gap, so the index there is the real part of a complex one, which we haven't tested and which can change fast with the wavelength. The mean index rises by 0.2088 from 656 to 486 nm, for an Abbe number of 12.9, which doesn't count, since the crystal absorbs at or near those wavelengths.", "Sunlight (AM1.5G) offers 31.6 mA/cm² above the band gap of 1.43 eV, of which a film 500 nm thick on a mirror, with no reflection at its front, absorbs 17.0. With only the radiative loss of a perfect absorber with that gap, a film's efficiency would be 17.5%.", "The remaining notes are on the crystal's structure and ground state.", "The crystal lies 9 meV per atom above another structure of this formula, a measured one (COD 1528464) in space group P2_1/c."]}, "run_times": {"this_property": ["HSE06 single point with band energies (18 atoms, 36 k-points, bands at 5 k-points): 27 s on 32 vCPUs (AMD EPYC).", "r²SCAN single point with independent-particle optics (18 atoms, 40 k-points, 208 bands, k·p interpolation between the k-points): 2.8 min on 4 vCPUs (AMD EPYC).", "r²SCAN single point with independent-particle optics (18 atoms, 40 k-points, 1 k-point for the optics, 57 empty bands): 54 s on 4 vCPUs (AMD EPYC).", "Together these used 29 vCPU-minutes."]}}